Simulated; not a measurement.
{"formula": "Mg5MnRh6", "space_group": "Cmmm", "property": "relaxed structure and formation energy", "method": {"name": "r²SCAN", "program": "our DFT code", "known_error": "On magnetic metals in our tests, it missed measured formation enthalpies by 0.08 eV per atom and volumes by 2% on average. Its competing phases and elements may have used any of our builds. Put on one zero, their energies agreed within 0.13 meV per atom in nine of ten, but about one magnetic run in fifty ended in another state."}, "notes": ["A learned potential took the relaxation's first steps, and DFT finished it. No distortion of lower symmetry was looked for, except any that an order of spins or orbitals brings, so the crystal may be unstable against one.", "The hull is built from a list of measured and predicted phases of these elements, in the same method. Most of those were relaxed by a learned potential and then loosely by DFT, which in a few left the potential's cell as it was.", "In our tests the cohesive energies of 22 transition metals missed by 0.4 eV per atom on average, and a compound carries its elements' errors in proportion.", "The states at the Fermi level are averaged over about 0.1 eV.", "A label such as Mg1 counts that element's sites, in the structure's order.", "The formation energy is relative to hcp Mg, antiferromagnetic δ-Mn (lower in r²SCAN than its usual form) and fcc Rh.", "Our list of phases has no other structure of this formula, so none was compared.", "r²SCAN can give a metal moments that are too large, or that the real one lacks, and can choose the wrong order."], "structure": {"cell": {"a": 4.345, "b": 13.039, "c": 6.154}, "sites": [["Mg", "2a", 0, 0, 0], ["Mg", "4i", 0, 0.3333, 0], ["Mg", "4j", 0, 0.3318, 0.5], ["Mn", "2d", 0, 0, 0.5], ["Rh", "4l", 0, 0.5, 0.2584], ["Rh", "8n", 0, 0.1634, 0.2528]], "relaxed_in": "r²SCAN", "before_relaxation": {"source": "a calculated one from the Alexandria database", "space_group": "Cmmm", "cell": {"a": 4.371, "b": 13.116, "c": 6.218}, "sites": [["Mg", "2a", 0, 0, 0], ["Mg", "4i", 0, 0.333, 0], ["Mg", "4j", 0, 0.3312, 0.5], ["Mn", "2d", 0, 0, 0.5], ["Rh", "4l", 0, 0.5, 0.2608], ["Rh", "8n", 0, 0.1618, 0.2546]]}}, "values": {"formation_energy_eV_per_atom": -0.473, "energy_above_hull_meV_per_atom": 0, "cohesive_energy_eV_per_atom": 4.18, "band_gap_eV": 0.0, "states_at_fermi_level_per_eV_per_atom": 0.46, "unenhanced_sommerfeld_coefficient_mJ_per_K2_per_mol_of_atoms": 1.09, "density_g_per_cm3": 7.56, "volume_Å3_per_atom": 14.53, "magnetic_order": "antiferromagnetic", "kind_of_order_is_decided_in_this_method": true, "net_moment_μB_per_formula_unit": 0.0, "dimensions_of_bonding": 3, "is_polar": false, "nearest_neighbours_Å": {"Mn–Rh": 2.62, "Mg–Rh": 2.64}, "neighbours": {"Mg1": "8 Rh (4 at 2.64 and 4 at 2.69 Å), 4 Mg at 3.07 Å and 2 Mn at 3.08 Å", "Mg2": "8 Rh (4 at 2.67, 2 at 2.69 and 2 at 2.71 Å) and 6 Mg (4 at 3.07 and 2 at 3.08 Å)", "Mg3": "8 Rh (6 at 2.65 and 2 at 2.67 Å), 4 Mg (2 at 3.04 and 2 at 3.08 Å) and 2 Mn at 3.09 Å", "Mn": "8 Rh (4 at 2.62 and 4 at 2.63 Å) and 6 Mg (2 at 3.08 and 4 at 3.09 Å)", "Rh1": "2 Mn at 2.63 Å, 6 Mg (2 at 2.65 and 4 at 2.69 Å) and 5 Rh (1 at 2.97 and 4 at 3.04 Å)", "Rh2": "1 Mn at 2.62 Å, 7 Mg at 2.64 to 2.71 Å and 6 Rh (3 at 3.04, 1 at 3.11 and 2 at 3.13 Å)"}, "lowest_mixture_of_other_formulas": [{"formula": "MgRh", "space_group": "Pm-3m", "share_of_atoms": 0.5, "formation_energy_eV_per_atom": -0.467, "structure_is_from": "the Materials Project"}, {"formula": "Mg2MnRh3", "space_group": "Cmmm", "share_of_atoms": 0.5, "formation_energy_eV_per_atom": -0.474, "structure_is_by_analogy": true}], "energy_above_that_mixture_meV_per_atom": -3}, "repeats": [{"of": "relaxation and ground state", "report": ["VASP relaxed Mg₅MnRh₆ again in r²SCAN, from our DFT code's structure but with its own starting spins, with VASP's own PAW files and energies of the elements. Our DFT code's values are in brackets.", "It has space group Cmmm, with a = 4.344 Å (4.345 Å), b = 13.037 Å (13.039 Å), c = 6.151 Å (6.154 Å), and no atom shifted by more than 0.003 Å within the cell.", "Formation energy: −0.483 eV per atom (−0.473).", "Volume: 14.51 Å³ per atom (14.53).", "Gap: 0.00 eV (0.00).", "Net moment: 0.00 μB per formula unit (0.00).", "Largest site moment: 3.71 μB (3.70).", "Magnetism: antiferromagnetic, with no net moment. Spins are opposed in all of the Mn–Mn pairs at 4.34 Å and in all at 6.15 Å. The spins form alternating (111) layers, 3.4 Å apart. The moments within atomic spheres, whose radii are about 0.4 of each atom's shortest bond and so grow with it, are Mn ±3.71, Rh2 ±0.06 μB.", "This is the lowest state found from six collinear starts. On the structure relaxed from parallel spins, rougher runs with fewer k-points give the states these energies in meV per Mn, by the share of Mn–Mn pairs that are opposed: this order (all at 4.34 Å, all at 6.15 Å and half at 6.87 Å), −73; none at 4.34 Å, all at 6.15 Å and all at 6.87 Å, −71; none at 4.34 Å, all at 6.15 Å and none at 6.87 Å, −62; all at 4.34 Å, none at 6.15 Å and half at 6.87 Å, −12.5; parallel, 0. With each relaxed and with the full k-points, this state lies 76 meV per Mn below parallel spins. The list leaves out further states, from +4.9 up."], "run_times": {"this_calculation": ["The learned potential PET-OMat, finite-difference Hessian to precondition DFT's relaxation, 3 runs: from 9 s to 13 s (both of those: 24 atoms) on 4 vCPUs (AMD EPYC), summing to 32 s."]}}], "notes_on_the_results": {"notes": ["The relaxed crystal is itself among the listed phases, one from Alexandria."]}, "run_times": {"relaxation_and_ground_state": ["The learned potential PET-OMat, first guess at the structure, which DFT may not use (12 atoms): 7 s on 4 vCPUs (AMD EPYC).", "Our DFT code, r²SCAN single point (12 atoms, 48 k-points, spin-polarised): 17 s on 4 vCPUs (AMD EPYC).", "Our DFT code, r²SCAN single point, 13 runs (spin-polarised): from 7 s (12 atoms, 324 k-points, light settings) to 49 s (24 atoms, 240 k-points) on 16 vCPUs (AMD EPYC), summing to 4.8 min.", "Our DFT code, r²SCAN relaxation, 2 runs (spin-polarised): 27 s (12 atoms, 216 k-points, 5 steps) and 64 s (24 atoms, 240 k-points, 4 steps) on 16 vCPUs (AMD EPYC).", "Our DFT code, r²SCAN single point with band energies (24 atoms, 240 k-points, bands at 205 k-points, spin-polarised): 94 s on 16 vCPUs (AMD EPYC).", "Together these used 2.1 vCPU-hours."]}}